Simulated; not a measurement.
{"formula": "CaCoO3", "space_group": "P-1", "property": "band gap and magnetic moments under pressure", "method": {"name": "r²SCAN+U (U = 2.3 eV on Co), from cells of slightly less and more volume with the shape and atoms relaxed, at 0 K", "program": "dft", "known_error": "In our tests of r²SCAN on nine mostly stiff crystals without moments, the gap's dE/d ln V was on average 1.0 eV from the measured one and its dE/dP 7 meV per GPa, though a soft crystal's error per GPa can be many times that, and those tests say nothing of a magnet's slopes."}, "notes": ["The remaining notes are on the crystal's structure and ground state.", "In our tests on oxides, the gap in r²SCAN with a U missed measured ones by 0.5 eV on average, and was about as often too wide as too narrow.", "r²SCAN+U can choose the wrong magnetic order, or give one to a crystal that really has none."], "caution": "Some of these results are doubtful; see the notes after them.", "structure": {"cell": {"a": 4.842, "b": 5.177, "c": 5.26, "alpha": 117.68, "beta": 102.16, "gamma": 90.53}, "sites": [["Ca", "2i", 0.2172, 0.6735, 0.3493], ["Co", "1a", 0, 0, 0], ["Co", "1d", 0.5, 0, 0], ["O", "2i", 0.1986, 0.1097, 0.7969], ["O", "2i", 0.2073, 0.6861, 0.8866], ["O", "2i", 0.3354, 0.1903, 0.3112]], "relaxed_in": "r²SCAN+U (U = 2.3 eV on Co)", "starting_structure": "a calculated one from the Alexandria database"}, "values": {"gap_slope_with_pressure_meV_per_GPa": -12.4, "gap_slope_with_log_volume_eV": 0.81, "least_direct_gap_slope_with_log_volume_eV": 0.31, "log_moment_slope_with_log_volume": 0.41, "hydrostatic_bulk_modulus_GPa": 65.5}, "ground_state": {"method": "r²SCAN+U", "program": "dft", "energy_above_hull_meV_per_atom": 100, "band_gap_eV": 1.69, "magnetic_order": "antiferromagnetic"}, "notes_on_the_results": {"notes": ["With 2% less and more volume (steps of 0.02 in ln V), and the shape and atoms relaxed, in the same magnetic order, the pressure changes by +1.39 and −1.23 GPa, which is a bulk modulus of 65.5 GPa. Each 1% of volume changes a by 0.11%, b by 0.27% and c by 0.53%, and the angles too.", "The r²SCAN+U gap changes by −17 meV when squeezed and by +16 meV when stretched, so dE/d ln V is 0.81 eV and dE/dP is −12.4 meV per GPa.", "The least direct gap changes by −5 meV when squeezed and by +7 meV when stretched, so its dE/d ln V is 0.31 eV and its dE/dP is −4.8 meV per GPa.", "The integral of the spin density's size, which is 0.26 μB per atom, changes by −0.79% when squeezed and by +0.83% when stretched, so d ln m/d ln V is 0.41.", "A slope of under 1 eV in the volume is within the method's error, so even its sign is unsure."]}, "run_times": {"this_property": ["r²SCAN+U relaxation in a fixed cell, 11 runs (20 atoms, 192 k-points, spin-polarised): from 1.7 min (2 steps) to 5.3 min (5 steps) on 16 vCPUs (Intel Xeon), summing to 30 min.", "r²SCAN+U single point with band energies, 3 runs (20 atoms, 192 k-points, spin-polarised): from 69 s (bands at 97 k-points) to 82 s (bands at 67 k-points) on 16 vCPUs (Intel Xeon), summing to 3.8 min.", "Together these used 9.0 vCPU-hours."]}}